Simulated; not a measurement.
{"formula": "MgAl2O4", "space_group": "Fd-3m", "property": "relaxed structure and ground state", "method": {"name": "PBE+D3", "program": "dft", "in_general": "The crystal is relaxed with density functional theory in a plane-wave PAW code, using PBE+D3, with spin. That is PBE, a GGA functional, with the D3(BJ) correction for dispersion forces. DFT starts from a learned potential's guess (PET-MAD or PET-OMat) where that lies near the starting structure, and from the starting structure too where the guess goes far. A few collinear magnetic orders are tried wherever a moment survives, and the relaxation keeps the starting symmetry unless such an order lowers it. All this is at 0 K, for perfectly ordered crystals, without zero-point energy, spin–orbit coupling or a Hubbard U."}, "structure": {"origin_choice": 2, "cell": {"a": 8.112}, "sites": [["Mg", "8a", 0.125, 0.125, 0.125], ["Al", "16d", 0.5, 0.5, 0.5], ["O", "32e", 0.2633, 0.2633, 0.2633]], "relaxed_in": "PBE+D3", "starting_structure": "a measured one from the Crystallography Open Database", "before_relaxation": {"space_group": "Fd-3m", "origin_choice": 2, "cell": {"a": 8.09}, "sites": [["Mg", "8a", 0.125, 0.125, 0.125], ["Al", "16d", 0.5, 0.5, 0.5], ["O", "32e", 0.2633, 0.2633, 0.2633]]}}, "values": {"volume_Å3_per_atom": 9.53, "density_g_per_cm3": 3.54, "formation_energy_eV_per_atom": -3.037, "band_gap_eV": 5.32, "least_direct_gap_eV": 5.33, "magnetic_order": "none"}, "measured": ["Measured at an unlisted temperature: a = 8.090 Å (Finger et al., Physics and Chemistry of Minerals, 1986; COD 9005807). The relaxed volume is 0.8% larger. In the measured cell, the relaxed fractional coordinates put every atom within 0.01 Å of its measured place."], "notes_on_the_results": {"notes": ["Relaxed MgAl₂O₄: space group Fd-3m, 14 atoms in the primitive cell, 9.53 Å³ per atom, 3.54 g/cm³", "Neighbours: Mg has 4 O at 1.94 Å [MgO₄ tetrahedron]. Al has 6 O at 1.93 Å [AlO₆ octahedron, angles 83 to 97°]. O has 3 Al at 1.93 Å and 1 Mg at 1.94 Å. The shortest Al–Al distance is 2.87 Å, Mg–Al 3.36 Å and Mg–Mg 3.51 Å.", "Formation energy: −3.037 eV per atom, from hcp Mg (space group P6_3/mmc), fcc Al (space group Fm-3m) and O₂ molecules.", "Magnetism: no moments survive from a start with parallel spins.", "Band gap (PBE+D3): 5.32 eV, indirect, from a point near k = (0.24, 0.24, 0.05) to Γ. At their nearest, the two edges' k-points lie 0.26 Å⁻¹ apart. The least direct gap is 5.33 eV, at Γ. Here k is in the reciprocal axes of the conventional cell."]}, "run_times": {"this_calculation": ["PBE+D3 single point, 2 runs (14 atoms): 2 s (4×4×4 k-mesh, spin-polarised) and 6 s (7×7×7 k-mesh) on 4 vCPUs.", "PBE+D3 relaxation (14 atoms, 4×4×4 k-mesh, 5 steps): 6 s on 4 vCPUs (Intel Xeon).", "PBE+D3 single point with band energies, 2 runs (14 atoms, 4×4×4 k-mesh): 2 s (bands at 9 k-points) and 3 s (bands at 33 k-points) on 4 vCPUs (Intel Xeon).", "s-dftd3, D3 dispersion energies at several volumes (14 atoms): 1 s on 4 vCPUs (AMD EPYC).", "Together these used 80 vCPU-seconds."]}}